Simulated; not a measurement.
{"formula": "Bi2NiCoO6", "space_group": "P2_1/c", "property": "magnetic ground state among collinear orders", "method": {"name": "r²SCAN+U (U = 2.4 eV on Ni and 2.3 eV on Co)", "program": "dft", "known_error": "On oxides and halides with a U in our tests, it told rightly whether a magnet has a net moment or is an antiferromagnet in 158 of 184, missed measured ordered moments by 0.3 μB on average, and gave an order to 10 of 11 that really have none. Its competing phases and elements may have used one too. Put on one zero, their energies agreed within 0.13 meV per atom in nine of ten, but about one magnetic run in fifty ended in another state."}, "notes": ["The moments are spins alone, and a site's is that within a sphere whose radius is about 0.4 of its atom's shortest bond.", "A label such as O1 counts that element's sites, in the structure's order.", "The values with spin–orbit coupling rest on a further run, with no atom moved and the spins started along c. All the others leave it out.", "The polarisation is averaged over about 0.1 eV.", "Moments that are too large can reverse the polarisation's sign, as they do in iron."], "caution": "Some of these results are doubtful; see the notes after them.", "values": {"magnetic_order": "ferromagnetic", "kind_of_order_is_decided_in_this_method": true, "net_moment_μB_per_formula_unit": 1.3, "magnetisation_T": 0.13, "site_moments_μB": {"Ni": 1.63, "O1": -0.05, "O2": -0.06, "O3": -0.04}, "spin_polarisation_at_fermi_level_percent": 32, "with_spin_orbit": {"sizes_of_spin_moments_μB": {"Ni": 1.63}, "net_spin_moment_μB_per_formula_unit": 1.39}, "without_it_on_the_same_k_points": {"sizes_of_spin_moments_μB": {"Ni": 1.63}, "net_spin_moment_μB_per_formula_unit": 1.37}, "list_of_orders": [{"order": "parallel spins", "energy_meV_per_magnetic_atom": 0}, {"order": "spins opposed in all of the Ni–Ni pairs at 5.30 Å", "energy_meV_per_magnetic_atom": 29}, {"order": "spins opposed in all of the Co–Ni pairs at 3.79 Å, none at 3.86 Å and none of the Ni–Ni pairs at 5.30 Å (2.7 μB on only half of the Co)", "energy_meV_per_magnetic_atom": 361}, {"order": "Co opposed to Ni (spins opposed in all of the Co–Ni pairs at 3.79 Å, all at 3.86 Å and none of the Ni–Ni pairs at 5.30 Å) (2.9 μB on Co)", "energy_meV_per_magnetic_atom": 577}]}, "structure": {"cell": {"a": 5.3, "b": 5.612, "c": 9.226, "beta": 124.72}, "sites": [["Bi", "4e", 0.2361, 0.0607, 0.7473], ["Ni", "2a", 0, 0, 0], ["Co", "2d", 0.5, 0, 0.5], ["O", "4e", 0.1561, 0.1846, 0.4573], ["O", "4e", 0.2672, 0.7078, 0.45], ["O", "4e", 0.3592, 0.0349, 0.2583]], "relaxed_in": "r²SCAN+U (U = 2.4 eV on Ni and 2.3 eV on Co)", "starting_structure": "a calculated one from the Alexandria database"}, "ground_state": {"method": "r²SCAN+U", "program": "dft", "energy_above_hull_meV_per_atom": 61}, "notes_on_the_results": {"notes": ["By their coarse meshes of k-points, the list's energies can be several meV off.", "This is the lowest state found from 24 collinear starts. The list's distances and energies, per Ni, are from rougher runs with fewer k-points, on the structure relaxed from parallel spins. The list leaves out further states, from +388 up.", "The electrons with a U may settle in several states, and this is the lowest that a search found in this cell. A run that starts from free atoms' orbitals, with high parallel spins, ends instead in another metallic state. That lies 37 meV per atom above the lowest state that a search of the orbitals finds, with both on a starting guess that a learned potential had relaxed and DFT hadn't.", "It isn't a half-metal: the minority spin has a gap of 1.83 eV, but the Fermi level lies 0.22 eV below it.", "The crystal comes out as a metal with its U, which suits insulators: a U favours moments, and an order of charges or orbitals that would open a gap can be missed."]}}